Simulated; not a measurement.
{"formula": "AuHf4N3", "space_group": "P6_3/mmc", "property": "band gap", "method": {"name": "HSE06, without phonons or spin–orbit coupling, but for the values that name the coupling", "program": "dft", "known_error": "In our tests HSE06 closed several narrow gaps, of up to 0.3 eV, and an optical one of 0.75 eV. A zero can also be false where the real crystal has a lower symmetry."}, "notes": ["The calculation keeps the crystal's symmetry, so it could miss a gap that needs orbitals or charges to order, or atoms to pair."], "values": {"band_gap_eV": 0.0, "band_gap_with_spin_orbit_eV": 0.0}, "structure": {"cell": {"a": 3.223, "c": 24.354}, "sites": [["Au", "2c", "1/3", "2/3", 0.25], ["Hf", "4e", 0, 0, 0.1584], ["Hf", "4f", "1/3", "2/3", 0.0549], ["N", "2a", 0, 0, 0], ["N", "4f", "1/3", "2/3", 0.6064]], "relaxed_in": "r²SCAN", "starting_structure": "a calculated one from the Open Quantum Materials Database"}, "ground_state": {"method": "r²SCAN", "program": "dft", "energy_above_hull_meV_per_atom": 67, "band_gap_eV": 0.0, "band_gap_with_spin_orbit_eV": 0.0, "magnetic_order": "none"}, "notes_on_the_results": {"notes": ["When HSE06 is made self-consistent with spin–orbit coupling, there is still no gap."]}, "run_times": {"this_property": ["HSE06 single point with band energies (16 atoms, 162 k-points, bands at 8 k-points): 2.5 min on 16 vCPUs (Intel Xeon).", "r²SCAN+SOC single point with band energies (16 atoms, 200 k-points, with a search for the band edges over many further k-points): 35 s on 16 vCPUs (Intel Xeon).", "HSE06+SOC single point with band energies (16 atoms, 162 k-points, bands at 2 k-points): 41 min on 16 vCPUs (Intel Xeon).", "Together these used 12 vCPU-hours."]}}